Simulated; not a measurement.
{"formula": "Sb2Se2S", "space_group": "R3m", "property": "one free layer's structure and bands, and the energy to peel it off the crystal", "method": {"name": "r²SCAN+rVV10, with HSE06 for the gap that is marked so", "program": "dft", "known_error": "In our tests its exfoliation energies lay within the wide scatter of measurements for three crystals and 35% under the one measurement for a fourth, the gaps of 11 monolayers were on average a fifth narrower than tunnelling spectra give on a substrate (which itself narrows them), and the ionisation energies of three dichalcogenides were within 0.15 eV of the usual values on a substrate, so that with the narrow gaps their affinities came out 0.4 to 0.6 eV too large, while wide-gap BN's ionisation energy was 1.5 eV too small. Those tests were all without HSE06."}, "notes": ["A layer's two faces differ, and the crystal's layers all point one way, so the free layer's energy includes that of the field across it, which the crystal lacks.", "Here k is in the reciprocal vectors of the layer's cell.", "The layer is polar, so its ionisation energies and affinities are for its lower face and then its upper one, by the heights in its structure.", "The layer's other figures leave out spin–orbit coupling.", "The shortest contact between the crystal's layers is Se–S.", "The layer was relaxed with about 14 Å of vacuum between its images, keeping its symmetry, and wasn't tested for distortions or unstable vibrations. Its cell is converged to about 0.3% by its stress, with any steps made between relaxations in fixed cells.", "The space group and the ground state are the bulk crystal's, as are the sizes of the errors in the later notes, though their warnings about the method hold for the layer too.", "The remaining notes are on the crystal's structure and ground state.", "Without spin–orbit coupling, a narrow gap in r²SCAN+rVV10 of a compound of Sb, Te, Hg or Tl can be too wide as well as too narrow.", "With spin–orbit coupling a gap in r²SCAN+rVV10 is usually too narrow, so it needn't be nearer the real one than the gap without."], "caution": "Some of these results are doubtful; see the notes after them.", "values": {"exfoliation_energy_meV_per_Å2": 19.3, "exfoliation_energy_meV_per_atom": 53, "layer_band_gap_eV": 0.9, "layer_gap_is_direct": false, "layer_least_direct_gap_eV": 1.19, "layer_valence_top_at": "a point near k = (0.21, 0.06)", "layer_conduction_bottom_at": "Γ", "layer_band_gap_hse06_eV": 1.14, "layer_band_gap_with_spin_orbit_eV": 0.77, "layer_ionisation_energy_eV": [5.99, 5.6], "layer_electron_affinity_eV": [5.09, 4.71], "layer_step_in_vacuum_level_eV": 0.39, "layer_magnetic_order": "none", "layer_thickness_between_outermost_nuclei_Å": 6.77, "layer_strain_when_freed_percent": -0.3, "layer_spacing_in_the_crystal_Å": 9.54, "shortest_contact_between_layers_Å": 3.62}, "structure": {"free_layer": {"layer_group_in_its_standard_setting": "p3m1", "cell": {"a": 3.971, "b": 3.971, "gamma": 120.0}, "columns": ["element", "x", "y", "height_Å"], "atoms": [["Sb", 0.3333, 0.6667, -2.008], ["Sb", 0.0, 0.0, 1.81], ["Se", 0.6667, 0.3333, -0.097], ["Se", 0.3333, 0.6667, 3.384], ["S", 0.0, 0.0, -3.384]], "relaxed_in": "r²SCAN+rVV10"}, "bulk_crystal": {"cell": {"a": 3.983, "c": 28.615}, "sites": [["Sb", "3a", 0, 0, 0], ["Sb", "3a", 0, 0, 0.2004], ["Se", "3a", 0, 0, 0.388], ["Se", "3a", 0, 0, 0.5997], ["S", "3a", 0, 0, 0.8189]], "relaxed_in": "r²SCAN+rVV10", "starting_structure": "a calculated one from the Alexandria database"}}, "ground_state": {"method": "r²SCAN+rVV10", "program": "dft", "energy_above_hull_meV_per_atom": 47, "magnetic_order": "none"}, "notes_on_the_results": {"notes": ["Where the edges lie is less sure than the gap, since other valleys may come close.", "In HSE06, by the DFT code, at the same positions and without spin–orbit coupling or a dipole correction, the layer's gap is 1.14 eV, indirect by 0.24 eV. The crystal's gap in HSE06 is 0.69 eV.", "In the DFT code's r²SCAN+rVV10, with no dipole correction, the layer's gap is 0.77 eV with spin–orbit coupling and 0.90 eV without.", "The remaining notes are on the crystal's structure and ground state.", "Another structure of this formula, one from OQMD in space group R-3m, lies 23 meV per atom below the crystal."]}, "run_times": {"this_property": ["r²SCAN+rVV10 single point, 8 runs (5 atoms): from 6 s (98 k-points, cell with vacuum) to 17 s (256 k-points) on 4 vCPUs (AMD EPYC), summing to 78 s.", "r²SCAN+rVV10 relaxation in a fixed cell, 3 runs (5 atoms, 64 k-points, cell with vacuum): from 10 s to 13 s (both of those: 5 steps) on 4 vCPUs (AMD EPYC), summing to 36 s.", "r²SCAN+rVV10 single point with band energies, 8 runs (5 atoms, 64 k-points, cell with vacuum): from 8 s (bands at 38 k-points) to 23 s (bands at 72 k-points) on 4 vCPUs (AMD EPYC), summing to 1.9 min.", "HSE06 single point with band energies, 2 runs (5 atoms, bands at 5 k-points): 20 s (121 k-points) and 38 s (98 k-points, cell with vacuum) on 16 vCPUs (AMD EPYC).", "r²SCAN+rVV10+SOC single point with band energies, 2 runs (5 atoms, 98 k-points, cell with vacuum): 10 s (bands at 11 k-points) and 10 s (with a search for the band edges over many further k-points) on 16 vCPUs (AMD EPYC).", "Together these used 36 vCPU-minutes."]}}